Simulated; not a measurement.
{"formula": "Sr6Cu2In", "space_group": "Immm", "property": "magnetic ground state among collinear orders", "method": {"name": "r²SCAN", "program": "dft", "known_error": "On metals with no moment on V to Ni or in an f shell in our tests, it told rightly whether a magnet has a net moment or is an antiferromagnet in 4 of 7, gave moments to 7 of 18 that have no magnetic order, and made weak magnets' moments several times too large. Its competing phases and elements may have used any of our builds. Put on one zero, their energies agreed within 0.13 meV per atom in nine of ten, but about one magnetic run in fifty ended in another state."}, "notes": ["The moments are spins alone, and a site's is that within a sphere whose radius is about 0.4 of its atom's shortest bond.", "A label such as In1 counts that element's sites, in the structure's order."], "caution": "Some of these results are doubtful; see the notes after them.", "values": {"magnetic_order": "ferromagnetic", "kind_of_order_is_decided_in_this_method": false, "net_moment_μB_per_formula_unit": 0.42, "magnetisation_T": 0.015, "site_moments_μB": {"In1": 0.04, "In2": 0.13}, "spin_polarisation_at_fermi_level_percent": -16, "list_of_orders": [{"order": "parallel spins", "energy_meV_per_magnetic_atom": 0}, {"order": "no moments", "energy_meV_per_magnetic_atom": 1.1}]}, "structure": {"cell": {"a": 10.451, "b": 11.037, "c": 11.485}, "sites": [["Sr", "8l", 0, 0.306, 0.2349], ["Sr", "8m", 0.1988, 0, 0.1749], ["Sr", "8n", 0.2857, 0.3177, 0], ["Cu", "4g", 0, 0.1146, 0], ["Cu", "4i", 0, 0, 0.3944], ["In", "2b", 0, 0.5, 0.5], ["In", "2d", 0.5, 0, 0.5]], "relaxed_in": "r²SCAN", "starting_structure": "a calculated one from the Alexandria database"}, "ground_state": {"method": "r²SCAN", "program": "dft", "energy_above_hull_meV_per_atom": 62}, "notes_on_the_results": {"notes": ["By their coarse meshes of k-points, the list's energies can be several meV off.", "The polarisation is averaged over about 0.1 eV, and is negative since it favours the minority spin.", "The magnetic order is undecided, since no order with opposed spins was tried. The values are for parallel spins. DFT often gives a metal weak moments that the real one lacks, so this one's may not be real.", "This is the lowest state found from two collinear starts. The list's distances and energies, per magnetic atom, are from rougher runs with fewer k-points, on the structure relaxed from parallel spins. With the two compared states relaxed and with the full k-points, the best other state lies 3.2 meV per magnetic atom higher. Most of the moment lies outside the spheres of the atoms that count as magnetic, so these energies aren't couplings between those atoms' spins. The atoms that count as magnetic here are half of the In."]}}